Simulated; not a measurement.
{"formula": "Ni2MnSn", "space_group": "Fm-3m", "property": "relaxed structure and ground state", "method": {"name": "LAK", "program": "VASP 6.6.1", "in_general": "The crystal is relaxed with density functional theory in VASP, a plane-wave PAW code, using LAK, a meta-GGA functional, with spin. DFT starts from a learned potential's guess (PET-MAD or PET-OMat) where that lies near the starting structure, and from the starting structure too where the guess goes far. A few collinear magnetic orders are tried wherever a moment survives, and the relaxation keeps the starting symmetry unless such an order lowers it. All this is at 0 K, for perfectly ordered crystals, without zero-point energy, spin–orbit coupling, a Hubbard U or long-range dispersion forces. VASP gives the energies, forces and stresses, and our own optimiser moves the atoms and the cell, with the stress corrected for the finite cutoff."}, "values": {"volume_Å3_per_atom": 14.43, "density_g_per_cm3": 8.37, "formation_energy_eV_per_atom": -0.133, "band_gap_eV": 0.0, "magnetic_order": "ferromagnetic", "net_spin_moment_μB_per_formula_unit": 4.9, "largest_atomic_spin_moment_μB": 3.98}, "structure": {"cell": {"a": 6.135}, "sites": [["Ni", "8c", 0.25, 0.25, 0.25], ["Mn", "4a", 0, 0, 0], ["Sn", "4b", 0.5, 0.5, 0.5]], "relaxed_in": "LAK", "starting_structure": "a measured one from the Crystallography Open Database", "before_relaxation": {"space_group": "Fm-3m", "cell": {"a": 6.06}, "sites": [["Ni", "8c", 0.25, 0.25, 0.25], ["Mn", "4a", 0, 0, 0], ["Sn", "4b", 0.5, 0.5, 0.5]]}}, "measured": ["Measured at an unlisted temperature: a = 6.060 Å (Physica Status Solidi, Sectio A: Applied Research 76, K117, 1983; COD 1537755). The relaxed volume is 3.8% larger."], "notes_on_the_results": {"notes": ["Relaxed Ni₂MnSn: space group Fm-3m, 4 atoms in the primitive cell, 14.43 Å³ per atom, 8.37 g/cm³", "Neighbours: Ni has 4 Sn at 2.66 Å, 4 Mn at 2.66 Å and 6 Ni at 3.07 Å. Mn has 8 Ni at 2.66 Å and 6 Sn at 3.07 Å. Sn has 8 Ni at 2.66 Å and 6 Mn at 3.07 Å.", "Formation energy: −0.133 eV per atom, from ferromagnetic fcc Ni (space group Fm-3m), antiferromagnetic δ-Mn (space group Im-3m, not its usual form) and grey Sn (space group Fd-3m).", "Magnetism: ferromagnetic, with a net moment of 4.90 μB per formula unit (μ₀M = 0.990 T). The moments within atomic spheres, whose radii are about 0.4 of each atom's shortest bond and so grow with it, are Ni 0.50, Mn 3.98 μB.", "This is the lowest state found from six collinear starts. On the structure relaxed from parallel spins, rougher runs with fewer k-points give the states these energies in meV per Ni or Mn atom, by the share of Mn–Mn pairs that are opposed: parallel, 0; 1/4 at 4.34 Å and half at 6.14 Å, +12.3; half at 4.34 Å and all at 6.14 Å, +32; 2/3 at 4.34 Å and 1/3 at 6.14 Å, +43. With each relaxed and with the full k-points, the best other state of short period lies 23 meV per Ni or Mn atom higher. An order that turns over less often, as with two layers up and two down, or unevenly, as with one spin in four, lies closer to parallel spins, at +8.2 meV per Ni or Mn atom with the full k-points, but isn't counted as the best other state. The list leaves out further states, from +52 up.", "Band gap (LAK): none, so it is a metal. The density of states at the Fermi level, averaged over about 0.1 eV, is 0.68 per eV per atom. Its spin polarisation is 49%, in favour of the minority spin."]}, "run_times": {"this_calculation": ["VASP, LAK single point, 6 runs (spin-polarised, light settings): from 80 s (4 atoms, 5×5×5 k-mesh) to 8.6 min (8 atoms, 216 k-points) on 4 vCPUs (AMD EPYC), summing to 23 min.", "VASP, LAK single point, 4 runs (spin-polarised): from 6.4 min (8 atoms, 500 k-points) to 44 min (16 atoms, 432 k-points) on 16 vCPUs, summing to 70 min.", "The learned potential PET-OMat, finite-difference Hessian to precondition DFT's relaxation, 4 runs: from 10 s to 11 s (both of those: 4 atoms) on 4 vCPUs (AMD EPYC), summing to 41 s.", "VASP, LAK relaxation (4 atoms, 7×7×7 k-mesh, spin-polarised, 4 steps): 8.8 min on 4 vCPUs (AMD EPYC).", "VASP, LAK relaxation, 3 runs (spin-polarised): from 7.5 min (4 atoms, 12×12×12 k-mesh, 3 steps) to 79 min (16 atoms, 98 k-points, 8 steps) on 16 vCPUs (AMD EPYC), summing to 1.8 h.", "VASP, LAK single point with band energies (4 atoms, 12×12×12 k-mesh, bands at 72 k-points, spin-polarised): 4.7 min on 16 vCPUs (AMD EPYC).", "Together these used 52 vCPU-hours."]}}